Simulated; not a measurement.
{"formula": "LaScO3", "space_group": "Pnma", "property": "barrier to an ion's migration", "of": {"ion": "O", "charge": -2, "mechanism": "vacancy", "path": "the easiest"}, "method": {"name": "r²SCAN in a supercell, on paths from nudged elastic bands in the learned potential PET-MAD", "program": "The DFT code, with UPET 0.3.1 and ASE 3.30 for the paths", "known_error": "For doubly charged ions in crystals without moments we have compared only four barriers with measurements, which plain r²SCAN missed by 0.1 to 0.3 eV, three of them too low."}, "notes": ["The barrier is the least energy, above the lowest form of one isolated vacancy, at which the hops that were found join into an endless path. The energy to make the vacancy, its binding to other defects, and zero-point motion are left out.", "The supercell has 80 atoms and repeats every 11.4 Å, with the crystal's lattice held. The vacancy is made by removing O²⁻, against a uniform background charge, so no polaron goes with it.", "The potential's own values and the size corrections come from structures that the learned potential PET-MAD relaxed and DFT didn't. The potential was trained on r²SCAN, and has no notion of charge.", "Each energy has its own size correction, for the strain between the defect and its periodic copies, which the potential finds in a cell of 320 atoms. By a sum over point charges, the charge's interaction with its copies makes the barrier too high by about 0.5 eV divided by the static permittivity, which wasn't calculated.", "The limiting hop is that of DFT's path, and needn't be the one that sets the potential's own barrier.", "An element's sites are numbered in the order in which the structure lists them.", "Fixed settings of the search for hops, unless a run says otherwise: BFGS relaxes the defect's forms to 0.015 eV/Å or for 150 steps, whichever comes first. A band starts with 5 to 9 images between its ends, and has springs of 1 eV/Å² and the improved tangent. FIRE moves it to 0.3 eV/Å or for 25 steps, and then, with its top image climbing and looser limits for the others, to 0.04 eV/Å or for 80 steps. A band that passes a resting place is split there. A top image that hasn't settled is then moved on its own, by BFGS. A hop is given up if its ends relax to other places, if over 0.12 eV/Å is left on its top image, or if an atom jumps over 2.2 Å between images. In a larger cell BFGS relaxes each form and saddle to 0.01 eV/Å or for 110 steps, with a saddle kept from moving along its band. Any band still running 120 minutes into the search is stopped, and so is any relaxation at 180 minutes.", "Fixed settings of DFT's correction of a hop: it takes up to 10 quasi-Newton steps, which start from the potential's force constants and move no atom over 0.2 Å. They end once the next is predicted to change the energy by under 0.02 eV, or 0.06 after the last that is allowed, and that change is added. A saddle whose first forces reach 0.15 eV/Å (rms) is also tested by a step off it, if any step is left.", "The remaining notes are on the crystal's structure and ground state.", "The gap in r²SCAN is typically 20 to 30% too narrow, by our tests."], "caution": "Some of these results are doubtful; see the notes after them.", "structure": {"cell": {"a": 5.796, "b": 8.097, "c": 5.678}, "sites": [["La", "4c", 0.0438, 0.25, 0.4891], ["Sc", "4a", 0, 0, 0], ["O", "4c", 0.4679, 0.25, 0.598], ["O", "8d", 0.2042, 0.5522, 0.7043]], "relaxed_in": "r²SCAN", "starting_structure": "a measured one from the Crystallography Open Database"}, "values": {"barrier_eV": 0.54, "path_crosses_the_crystal": "in the bc plane", "hops_calculated_in_DFT": [{"between": "O1 and O2", "length_Å": 2.93, "direction": "along ⟨112⟩", "saddle_above_the_lowest_form_eV": 0.52}, {"between": "O1 and O2", "length_Å": 2.95, "saddle_above_the_lowest_form_eV": 0.54}, {"between": "O2 and O2", "length_Å": 2.94, "direction": "in the ac plane", "saddle_above_the_lowest_form_eV": 0.57}, {"between": "O2 and O2", "length_Å": 3.01, "saddle_above_the_lowest_form_eV": 0.63}], "energy_above_the_lowest_form_eV": {"O1": 0.0, "O2": 0.0}, "neighbours_of_the_moving_ion": {"at_the_limiting_saddle": "1 Sc at 1.99 Å and 2 La at 2.35 Å", "nearest_other_atom_there": "O at 2.80 Å", "nearest_Sc_there_had_they_not_moved": "1.85 Å", "nearest_Sc_when_it_is_on_its_lattice_site": "2 at 2.10 Å"}, "size_correction_in_the_barrier_eV": -0.03, "by_the_learned_potential_alone": {"barrier_eV": 0.67, "energies_along_the_limiting_hop_without_size_correction_eV": [0.07, 0.17, 0.36, 0.56, 0.68, 0.29, 0.05], "limiting_hop_bows_by_Å": 0.4}}, "ground_state": {"method": "r²SCAN", "program": "dft", "energy_above_hull_meV_per_atom": 0, "magnetic_order": "none"}, "notes_on_the_results": {"notes": ["As the potential relaxes it, without DFT, the vacancy is lowest at O1. It is 0.03 eV higher at O2.", "On the potential's vacancy and saddle, r²SCAN found forces of 0.12 eV/Å (rms). Relaxing them in r²SCAN moved atoms by up to 0.09 Å. That took 1 step for the vacancy and 1 step for the saddle.", "Joining hops into one network in all three directions takes 0.57 eV, by a calculation that rests partly on structures which only the potential relaxed.", "In the supercell the potential has 0.72 eV for the saddle that limits its own easiest path, and on the same structures, with no atom moved, a second potential, PET-OMat, has 0.75 eV.", "The search follows a limited number of forms and hops, and can miss a lower path. Of 13 candidate hops, 8 were followed to a saddle."]}, "run_times": {"this_property": ["The learned potential PET-MAD, relaxations and nudged elastic bands for a vacancy's hops (79 atoms, at least 8 paths, minima and saddles relaxed again with 319 atoms): 39 min on 16 vCPUs (AMD EPYC).", "The learned potential PET-MAD, finite-difference Hessian to precondition DFT's steps, 6 runs (79 atoms): 55 to 63 s each on 4 vCPUs (AMD EPYC), summing to 6.0 min.", "r²SCAN single point, 14 runs (79 atoms, 1 k-point, charged cell): 19 to 31 s each on 4 vCPUs (AMD EPYC), summing to 5.6 min.", "Together these used 11 vCPU-hours."]}}